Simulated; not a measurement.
{"material": "AgMg(110) on Ta-ended TaB₂(0001) (aluminium diboride structure)", "family": "metal films on borides", "design": {"metal": "AgMg(110)", "substrate": "TaB2(0001):Ta"}, "interface": "AgMg(110) on Ta-ended TaB₂(0001) (aluminium diboride structure)", "metal_structure": "caesium chloride", "model": "A clean film on a clean face, at 0 K. It is strained to a common cell with at least six of its atoms to a layer, and never to a smaller one or a multiple of that, even where the two lattices match, so it usually meets the face at many different sites. The work of adhesion is the work to part them, or twice the metal's surface energy if that is less. The contact angle follows from it by the Young–Dupré equation.", "method": "r²SCAN+rVV10 with PAW at 450 eV, in the DFT code. The learned potential PET-MAD searched for the face's reconstruction and the film's placing, and DFT relaxed the lowest that it found, with the ceramic's lower half held and the film's outer layers rigid. There is no dipole correction. Each material's crystal and surface energy, and an insulator's band edges, were calculated once beforehand, and aren't among this design's timed runs.", "check_against_measurements": {"summary": "The work of adhesion was compared with published wetting, mostly read at second hand (Samsonov 1973, Passerone 2006 and 2007, and others). Nearly all is of liquid drops, whose works were divided by 0.78, the median ratio of the liquids' measured tensions to the calculated surface energies. On 18 pairs, changes were 1.21 J/m² off, against 1.36 for predicting none. All 18 were calculated to wet fully, though 13 were measured at over 90°, perhaps on oxidised faces. Each value is then twice the metal's surface energy, whatever the substrate. With one disputed pair, Cu on TiB₂, the method is no better than predicting no change. The height is unchecked. Those pairs are all on TiB₂, ZrB₂ and HfB₂, so the other borides are unchecked, as are films of Sb, Bi and compounds.", "properties": {"work of adhesion": {"bar": "missed, with an error in a change of 1.21 J/m² where at most 0.45 was allowed, and 55% of signs right where 80% were needed", "least_change_taken_as_resolved": "1.3 J/m²"}}}, "known_limit": "The work to part is the strained film's, while the metal's surface energy is the unstrained one. The contact angle, the cap on the work of adhesion and any interface energy therefore mix the two, and may be biased where the strain changes the film's area by over 5%, as it does in this cell. The size of that bias wasn't calculated.", "warnings": ["The film is perfectly ordered, and none of its elements is let gather at a face. Its contact angle is only formal."], "caution": "Some of these results are doubtful; see the notes after them.", "work_of_adhesion_J_per_m2": 2.18, "work_to_part_J_per_m2": 3.06, "work_to_part_before_sides_relax_J_per_m2": 3.52, "work_to_part_by_PET_MAD_J_per_m2": 2.55, "given_back_as_sides_relax_J_per_m2": {"film": 0.43, "ceramic": 0.03}, "contact_angle_degrees": 0, "metal_surface_energy_J_per_m2": 1.09, "ceramic_surface_energy_mean_of_both_faces_J_per_m2": 2.98, "first_layer_above_highest_ceramic_atom_angstrom": 2.43, "first_layer_to_nearest_ceramic_atom": {"Ag–B": {"least_angstrom": 3.9, "mean_angstrom": 3.93, "film_atoms": 6, "film_atoms_near_the_least": 6, "near_means_within_angstrom": 0.35}, "Ag–Ta": {"least_angstrom": 2.78, "mean_angstrom": 2.82, "film_atoms": 6, "film_atoms_near_the_least": 6, "near_means_within_angstrom": 0.35}, "Mg–B": {"least_angstrom": 4.12, "mean_angstrom": 4.14, "film_atoms": 6, "film_atoms_near_the_least": 6, "near_means_within_angstrom": 0.35}, "Mg–Ta": {"least_angstrom": 2.9, "mean_angstrom": 2.92, "film_atoms": 6, "film_atoms_near_the_least": 6, "near_means_within_angstrom": 0.35}}, "in_the_top_angstrom_of_a_cell_of_the_bare_face": "1 Ta", "area_angstrom2": 82.5, "film_principal_strains": [-0.0419, -0.0612], "angle_as_laid_between_film_shortest_in_plane_bond_and_face_shortest_repeat_degrees": 19.1, "k_mesh": [5, 2, 1], "crystals": ["AgMg is indexed in Pm-3m, with a = 3.288 Å, as DFT relaxed it. It started from the Crystallography Open Database's entry 1509456, which PET-MAD relaxed first."], "structure_relaxed_by_PET_MAD": {"cell_angstrom": [[-0.0, 5.346, 0.0], [-15.431, 0.0, 0.0], [0.0, 0.0, 28.851]], "elements": ["B", "B", "B", "B", "B", "B", "B", "B", "B", "B", "B", "B", "B", "B", "B", "B", "B", "B", "B", "B", "Ta", "Ta", "Ta", "Ta", "Ta", "Ta", "Ta", "Ta", "Ta", "Ta", "B", "B", "B", "B", "B", "B", "B", "B", "B", "B", "B", "B", "B", "B", "B", "B", "B", "B", "B", "B", "Ta", "Ta", "Ta", "Ta", "Ta", "Ta", "Ta", "Ta", "Ta", "Ta", "B", "B", "B", "B", "B", "B", "B", "B", "B", "B", "B", "B", "B", "B", "B", "B", "B", "B", "B", "B", "Ta", "Ta", "Ta", "Ta", "Ta", "Ta", "Ta", "Ta", "Ta", "Ta", "Mg", "Mg", "Mg", "Mg", "Mg", "Mg", "Ag", "Ag", "Ag", "Ag", "Ag", "Ag", "Mg", "Mg", "Mg", "Mg", "Mg", "Mg", "Ag", "Ag", "Ag", "Ag", "Ag", "Ag", "Mg", "Mg", "Mg", "Mg", "Mg", "Mg", "Ag", "Ag", "Ag", "Ag", "Ag", "Ag", "Mg", "Mg", "Mg", "Mg", "Mg", "Mg", "Ag", "Ag", "Ag", "Ag", "Ag", "Ag"], "positions_angstrom": [[-12.346, 1.782, 5.5], [-13.889, 4.455, 5.5], [-9.259, 1.782, 5.5], [-10.802, 4.455, 5.5], [-6.173, 1.782, 5.5], [-7.716, 4.455, 5.5], [-3.087, 1.782, 5.5], [-4.63, 4.455, 5.5], [-0.0, 1.782, 5.5], [-1.544, 4.455, 5.5], [-10.802, 0.891, 5.5], [-12.345, 3.563, 5.5], [-7.715, 0.891, 5.5], [-9.258, 3.563, 5.5], [-4.629, 0.891, 5.5], [-6.172, 3.563, 5.5], [-1.543, 0.891, 5.5], [-3.086, 3.563, 5.5], [-13.888, 0.891, 5.5], [-15.431, 3.563, 5.5], [-12.345, 5.345, 7.149], [-13.888, 2.673, 7.149], [-9.259, 5.345, 7.149], [-10.802, 2.673, 7.149], [-6.172, 5.345, 7.149], [-7.716, 2.673, 7.149], [-3.086, 5.345, 7.149], [-4.629, 2.673, 7.149], [-0.0, 5.345, 7.149], [-1.543, 2.673, 7.149], [-12.345, 1.782, 8.772], [-13.888, 4.455, 8.772], [-9.259, 1.782, 8.772], [-10.802, 4.455, 8.772], [-6.172, 1.782, 8.772], [-7.716, 4.455, 8.772], [-3.086, 1.782, 8.772], [-4.629, 4.455, 8.772], [-0.0, 1.782, 8.772], [-1.543, 4.455, 8.772], [-10.802, 0.891, 8.772], [-12.345, 3.564, 8.772], [-7.716, 0.891, 8.772], [-9.259, 3.564, 8.772], [-4.629, 0.891, 8.772], [-6.172, 3.564, 8.772], [-1.543, 0.891, 8.772], [-3.086, 3.564, 8.772], [-13.888, 0.891, 8.772], [-0.0, 3.564, 8.772], [-12.346, -0.009, 10.425], [-13.889, 2.661, 10.429], [-9.259, 0.001, 10.418], [-10.805, 2.666, 10.422], [-6.171, 0.011, 10.424], [-7.712, 2.682, 10.422], [-3.087, 0.009, 10.428], [-4.628, 2.687, 10.429], [0.002, -0.008, 10.428], [-1.543, 2.674, 10.422], [-12.346, 1.757, 12.091], [-13.884, 4.431, 12.091], [-9.259, 1.784, 12.07], [-10.801, 4.444, 12.063], [-6.166, 1.81, 12.072], [-7.713, 4.471, 12.066], [-3.086, 1.801, 12.068], [-4.636, 4.488, 12.079], [-0.004, 1.767, 12.077], [-1.547, 4.455, 12.078], [-10.805, 0.881, 12.068], [-12.351, 3.542, 12.074], [-7.717, 0.908, 12.063], [-9.259, 3.568, 12.07], [-4.634, 0.92, 12.089], [-6.172, 3.595, 12.091], [-1.54, 0.895, 12.078], [-3.083, 3.584, 12.076], [-13.882, 0.863, 12.08], [-15.433, 3.55, 12.07], [-12.307, -0.056, 13.648], [-13.916, 2.62, 13.62], [-9.259, 0.003, 13.617], [-10.809, 2.668, 13.606], [-6.21, 0.062, 13.645], [-7.707, 2.684, 13.605], [-3.091, 0.042, 13.616], [-4.6, 2.729, 13.619], [0.004, -0.037, 13.616], [-1.544, 2.674, 13.648], [-16.089, 6.536, 16.17], [-28.197, 8.604, 16.181], [-17.872, 4.154, 16.166], [-23.815, 6.702, 16.132], [-21.198, 7.444, 16.181], [-25.584, 4.01, 16.126], [-18.639, 6.962, 16.042], [-15.32, 9.074, 16.032], [-20.359, 4.729, 16.025], [-26.372, 6.553, 15.986], [-23.024, 9.504, 15.977], [-29.029, 5.971, 16.026], [-16.993, 8.021, 18.668], [-14.42, 4.619, 18.584], [-19.579, 6.102, 18.592], [-24.717, 8.027, 18.692], [-22.116, 4.437, 18.552], [-27.304, 6.275, 18.558], [-17.006, 5.349, 18.611], [-14.396, 7.311, 18.444], [-19.587, 8.756, 18.452], [-24.712, 5.355, 18.468], [-22.182, 7.099, 18.725], [-27.252, 8.962, 18.729], [-15.714, 6.249, 21.027], [-28.574, 8.031, 21.027], [-18.286, 4.467, 21.027], [-23.43, 6.249, 21.027], [-20.858, 8.031, 21.027], [-26.002, 4.467, 21.027], [-18.286, 7.14, 21.027], [-15.714, 8.922, 21.027], [-20.858, 5.358, 21.027], [-26.002, 7.14, 21.027], [-23.43, 8.922, 21.027], [-28.574, 5.358, 21.027], [-17.0, 8.031, 23.351], [-14.429, 4.467, 23.351], [-19.572, 6.249, 23.351], [-24.716, 8.031, 23.351], [-22.144, 4.467, 23.351], [-27.288, 6.249, 23.351], [-17.0, 5.358, 23.351], [-14.429, 7.14, 23.351], [-19.572, 8.922, 23.351], [-24.716, 5.358, 23.351], [-22.144, 7.14, 23.351], [-27.288, 8.922, 23.351]]}, "structure_relaxed_by_DFT": {"cell_angstrom": [[-0.0, 5.346, 0.0], [-15.431, 0.0, 0.0], [0.0, 0.0, 28.851]], "elements": ["B", "B", "B", "B", "B", "B", "B", "B", "B", "B", "B", "B", "B", "B", "B", "B", "B", "B", "B", "B", "Ta", "Ta", "Ta", "Ta", "Ta", "Ta", "Ta", "Ta", "Ta", "Ta", "B", "B", "B", "B", "B", "B", "B", "B", "B", "B", "B", "B", "B", "B", "B", "B", "B", "B", "B", "B", "Ta", "Ta", "Ta", "Ta", "Ta", "Ta", "Ta", "Ta", "Ta", "Ta", "B", "B", "B", "B", "B", "B", "B", "B", "B", "B", "B", "B", "B", "B", "B", "B", "B", "B", "B", "B", "Ta", "Ta", "Ta", "Ta", "Ta", "Ta", "Ta", "Ta", "Ta", "Ta", "Mg", "Mg", "Mg", "Mg", "Mg", "Mg", "Ag", "Ag", "Ag", "Ag", "Ag", "Ag", "Mg", "Mg", "Mg", "Mg", "Mg", "Mg", "Ag", "Ag", "Ag", "Ag", "Ag", "Ag", "Mg", "Mg", "Mg", "Mg", "Mg", "Mg", "Ag", "Ag", "Ag", "Ag", "Ag", "Ag", "Mg", "Mg", "Mg", "Mg", "Mg", "Mg", "Ag", "Ag", "Ag", "Ag", "Ag", "Ag"], "positions_angstrom": [[-12.346, 1.782, 5.5], [-13.889, 4.455, 5.5], [-9.259, 1.782, 5.5], [-10.802, 4.455, 5.5], [-6.173, 1.782, 5.5], [-7.716, 4.455, 5.5], [-3.087, 1.782, 5.5], [-4.63, 4.455, 5.5], [-0.0, 1.782, 5.5], [-1.544, 4.455, 5.5], [-10.802, 0.891, 5.5], [-12.345, 3.563, 5.5], [-7.715, 0.891, 5.5], [-9.258, 3.563, 5.5], [-4.629, 0.891, 5.5], [-6.172, 3.563, 5.5], [-1.543, 0.891, 5.5], [-3.086, 3.563, 5.5], [-13.888, 0.891, 5.5], [-15.431, 3.563, 5.5], [-12.345, 5.345, 7.149], [-13.888, 2.673, 7.149], [-9.259, 5.345, 7.149], [-10.802, 2.673, 7.149], [-6.172, 5.345, 7.149], [-7.716, 2.673, 7.149], [-3.086, 5.345, 7.149], [-4.629, 2.673, 7.149], [0.0, 5.345, 7.149], [-1.543, 2.673, 7.149], [-12.345, 1.782, 8.772], [-13.888, 4.455, 8.772], [-9.259, 1.782, 8.772], [-10.802, 4.455, 8.772], [-6.172, 1.782, 8.772], [-7.716, 4.455, 8.772], [-3.086, 1.782, 8.772], [-4.629, 4.455, 8.772], [0.0, 1.782, 8.772], [-1.543, 4.455, 8.772], [-10.802, 0.891, 8.772], [-12.345, 3.564, 8.772], [-7.716, 0.891, 8.772], [-9.259, 3.564, 8.772], [-4.629, 0.891, 8.772], [-6.172, 3.564, 8.772], [-1.543, 0.891, 8.772], [-3.086, 3.564, 8.772], [-13.888, 0.891, 8.772], [0.0, 3.564, 8.772], [-12.348, -0.008, 10.426], [-13.888, 2.664, 10.426], [-9.259, -0.0, 10.422], [-10.803, 2.667, 10.422], [-6.17, 0.008, 10.426], [-7.715, 2.678, 10.422], [-3.089, 0.003, 10.426], [-4.63, 2.681, 10.426], [0.002, -0.004, 10.426], [-1.544, 2.672, 10.424], [-12.348, 1.759, 12.1], [-13.885, 4.432, 12.097], [-9.258, 1.782, 12.077], [-10.8, 4.445, 12.064], [-6.166, 1.807, 12.078], [-7.711, 4.466, 12.078], [-3.088, 1.796, 12.074], [-4.636, 4.483, 12.085], [-0.006, 1.767, 12.076], [-1.548, 4.454, 12.08], [-10.808, 0.879, 12.078], [-12.353, 3.538, 12.079], [-7.719, 0.9, 12.064], [-9.261, 3.563, 12.078], [-4.634, 0.913, 12.097], [-6.171, 3.586, 12.1], [-1.54, 0.89, 12.08], [-3.082, 3.578, 12.076], [-13.883, 0.862, 12.084], [-15.432, 3.548, 12.074], [-12.309, -0.059, 13.641], [-13.93, 2.616, 13.61], [-9.26, 0.0, 13.601], [-10.81, 2.674, 13.595], [-6.21, 0.059, 13.64], [-7.708, 2.671, 13.594], [-3.092, 0.032, 13.6], [-4.589, 2.729, 13.611], [0.004, -0.033, 13.6], [-1.545, 2.672, 13.625], [-16.1, 6.548, 16.151], [-28.19, 8.646, 16.176], [-17.875, 4.13, 16.148], [-23.826, 6.677, 16.137], [-21.214, 7.405, 16.175], [-25.58, 4.031, 16.135], [-18.654, 6.947, 16.014], [-15.317, 9.082, 16.011], [-20.371, 4.704, 16.012], [-26.383, 6.573, 15.97], [-23.022, 9.476, 15.965], [-29.032, 5.996, 16.007], [-16.99, 8.018, 18.645], [-14.421, 4.648, 18.557], [-19.577, 6.069, 18.561], [-24.714, 8.027, 18.674], [-22.116, 4.433, 18.525], [-27.302, 6.277, 18.528], [-17.005, 5.346, 18.592], [-14.374, 7.352, 18.437], [-19.604, 8.709, 18.446], [-24.709, 5.354, 18.52], [-22.183, 7.092, 18.727], [-27.243, 8.967, 18.73], [-15.712, 6.248, 21.009], [-28.571, 8.03, 21.009], [-18.283, 4.466, 21.009], [-23.427, 6.248, 21.009], [-20.855, 8.03, 21.009], [-25.999, 4.466, 21.009], [-18.283, 7.139, 21.009], [-15.712, 8.92, 21.009], [-20.855, 5.357, 21.009], [-25.999, 7.139, 21.009], [-23.427, 8.92, 21.009], [-28.571, 5.357, 21.009], [-16.997, 8.03, 23.333], [-14.426, 4.466, 23.333], [-19.569, 6.248, 23.333], [-24.713, 8.03, 23.333], [-22.141, 4.466, 23.333], [-27.285, 6.248, 23.333], [-16.997, 5.357, 23.333], [-14.426, 7.138, 23.333], [-19.569, 8.92, 23.333], [-24.713, 5.357, 23.333], [-22.141, 7.138, 23.333], [-27.285, 8.92, 23.333]]}, "work_of_adhesion_is_capped": "The calculated work to part is larger than the metal's own work of cohesion, so the work of adhesion is the latter. The work to part is the interface's, and a margin of under about 0.1 J/m² doesn't settle which would break first.", "notes_on_the_results": {"warnings": ["The first layer's atoms have moved sideways against one another by 0.6 Å in rms, so that layer has turned or rearranged under the rest of the film, and the results are for that structure. In PET-MAD this placing takes 2.55 J/m² to part, against a median of 2.52 for all 16."]}, "run_times": ["search of a film's placings with PET-MAD (138 atoms): 116 s on 16 vCPUs (AMD EPYC).", "r²SCAN+rVV10 relaxation of a slab, 5 runs (48 to 138 atoms): 36 to 814 s each on 16 vCPUs (AMD EPYC, Intel Xeon)."]}